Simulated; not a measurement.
{"formula": "MgZrTa", "space_group": "Cmme", "property": "plasma frequency and Fermi velocity", "method": {"name": "r²SCAN", "program": "The DFT code and BoltzTraP2 26.3.1", "known_error": "In our tests on 28 metals, its plasma frequencies missed the measured ones by 13% in the median and were mostly too high, most of all in the magnets Fe and FeSn, at 1.7 and 2.6 times the measured."}, "notes": ["BoltzTraP2 interpolated the bands from 2028 irreducible k-points. The sums over the Fermi surface are at 300 K, without spin–orbit coupling. The plasma frequency is Drude's, unscreened. All electrons are taken to have one mean free path λ, which isn't calculated. Correlations that make electrons heavier are left out."], "structure": {"cell": {"a": 3.527, "b": 4.838, "c": 14.689}, "sites": [["Mg", "4g", 0, 0.25, 0.0869], ["Zr", "4g", 0, 0.25, 0.7312], ["Ta", "4g", 0, 0.25, 0.4269]], "relaxed_in": "r²SCAN", "starting_structure": "a calculated one from the Alexandria database"}, "values": {"plasma_frequency_eV": 4.05, "rms_fermi_velocity_1e5_m_per_s": 3.81, "resistivity_times_mean_free_path_1e-16_ohm_m2": 13.0, "lowest_plasma_frequency_eV": 2.38, "highest_plasma_frequency_eV": 5.02, "resistivity_times_mean_free_path_along_best_axis_1e-16_ohm_m2": 8.29, "resistivity_times_mean_free_path_along_worst_axis_1e-16_ohm_m2": 36.9}, "ground_state": {"method": "r²SCAN", "program": "dft", "energy_above_hull_meV_per_atom": 78, "magnetic_order": "none"}, "notes_on_the_results": {"notes": ["The plasma frequency is 5.02 eV along a, 4.28 along b and 2.38 along c, with a root mean square of 4.05. On their own k-mesh, these sums have 0.90 states per eV and atom at the Fermi level.", "The resistivity times λ is 8.29 × 10⁻¹⁶ Ω m² along a, 12.0 along b and 36.9 along c, with a harmonic mean of 13.0."]}, "run_times": {"this_property": ["r²SCAN single point with band energies (6 atoms, 392 k-points, bands at 146 k-points): 17 s on 4 vCPUs (Intel Xeon).", "r²SCAN single point with band energies, 6 runs (6 atoms, 392 k-points): from 8 s (bands at 320 k-points) to 23 s (bands at 2,028 k-points) on 16 vCPUs (AMD EPYC), summing to 84 s.", "BoltzTraP2, band interpolation and Boltzmann transport, 4 runs (6 atoms, 7 bands): from 5 s (146 irreducible k-points) to 23 s (2,028 irreducible k-points) on 4 vCPUs, summing to 43 s.", "Together these used 26 vCPU-minutes."]}}